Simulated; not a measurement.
{"material": "amorphous Al₉₅La₅ oxide", "family": "amorphous high-κ oxides", "design": {"base": "Al", "second": "La", "second_percent": 5, "third": null, "third_percent": 0, "fourth": null, "fourth_percent": 0, "nitrogen": 0}, "nominal_atomic_percent": {"Al": 38.0, "La": 2.0, "O": 60.0}, "method": "One cell of this glass, which learned potentials quenched from the melt and DFT then relaxed. One cell's values scatter about the glass's. Springs kept the hot anions from pairing. So fast a quench leaves more disorder than a real glass has, and the composition may really crystallise or unmix. VASP then calculated the cells in r²SCAN+rVV10 at one k-point, without spin. A cell counts as relaxed if no force is over 0.15 eV/Å. A learned potential proposes how the ions follow a strain or a field, and directions in which it slides are pinned. That can leave one cell's modulus a fifth too high. The moduli are Voigt's averages, an upper bound. Neighbours are counted within 1.32 times the cation's usual distance to its three nearest anions, and their means are over the cations. The mean bond length averages each kind of bond's median. The formation energy is from the elements' crystals and molecules, whose runs had their own cutoff and k-meshes, with no correction. The electrons' responses are plain r²SCAN's. The spectrum is of independent electrons on a finer mesh, with the empty bands raised by HSE06's shift. Tauc's line is fitted where α is 30,000 to 200,000 per cm, and no gap is given where it ends well below the cells' lowest transitions. The index is at 633 nm, from ε∞ in a finite field, with that spectrum's dispersion.", "check_against_measurements": {"summary": "Against measurements on dense films and bulk glasses of oxides and oxynitrides, this method's mean error, and its root-mean-square error in a change, were: density 1% low and 5% (45 cases); Young's modulus 18% low and 21% (29 cases); index 1% high and 3% (34 cases); dielectric constant κ 3% low and 37% (76 cases); Tauc gap 13% low and 23% (31 cases, and 1 with no value). Over amorphous materials of all sorts, they were 1% high and 2% for 50 bond lengths, and 1% high and 13% for 53 coordination numbers. No formation energy or thermal conductivity was compared.", "properties": {"density": {"bar": "met", "least_change_taken_as_resolved": "12%"}, "Young's modulus": {"bar": "missed, with an error in a change of 21% (23% among films), against a bar of 11% and 64% for predicting no change", "least_change_taken_as_resolved": "26%"}, "refractive index": {"bar": "missed, with an error in a change of 4.1% among films, against a bar of 3.5% and 19% for predicting no change", "least_change_taken_as_resolved": "7%"}, "dielectric constant κ": {"bar": "missed, with an error in a change of 37% (45% among films), against a bar of 15% and 90% for predicting no change", "least_change_taken_as_resolved": "57%"}, "Tauc gap": {"bar": "missed, with an error in a change of 23%, against a bar of 9% and 39% for predicting no change", "least_change_taken_as_resolved": "26%"}, "mean bond length": {"bar": "missed, with an error in a change of 2.7% among films, against a bar of 2% and 22% for predicting no change", "least_change_taken_as_resolved": "4%"}, "mean coordination number": {"bar": "missed, with an error in a change of 13% (15% among films), against a bar of 10% and 69% for predicting no change", "least_change_taken_as_resolved": "17%"}}}, "atoms_in_the_cell": {"Al": 38, "La": 2, "O": 60}, "density_g_per_cm3": 3.426, "youngs_modulus_gpa": 158.248, "mean_coordination": 4.725, "mean_bond_length_angstrom": 1.869, "formation_energy_ev_per_atom": -3.268, "bulk_modulus_gpa": 123.927, "shear_modulus_gpa": 61.471, "failures": [], "structure_from_the_learned_potential": {"cubic_cell_side_angstrom": 10.321, "positions_angstrom": {"Al": [[0.409, 3.823, 6.259], [6.056, 8.454, 8.749], [5.273, 10.222, 3.694], [7.856, 6.994, 6.793], [4.562, 2.2, 5.667], [0.365, 9.888, 4.333], [4.025, 5.728, 7.866], [9.77, 7.446, 5.062], [4.427, 2.684, 8.597], [9.524, 5.028, 8.793], [6.622, 10.068, 1.085], [5.051, 7.508, 2.945], [9.408, 1.911, 7.828], [2.796, 4.901, 5.166], [4.327, 6.842, 0.272], [3.815, 4.582, 2.335], [0.716, 0.189, 10.041], [2.17, 8.551, 1.88], [7.472, 2.901, 10.247], [8.271, 10.014, 9.485], [1.989, 1.149, 7.081], [7.76, 2.638, 5.377], [6.537, 5.039, 8.635], [3.371, 10.134, 9.633], [7.397, 5.913, 1.365], [8.608, 5.079, 4.365], [5.153, 8.272, 5.713], [9.92, 7.537, 0.61], [0.197, 3.165, 0.826], [4.793, 1.993, 1.161], [1.045, 5.662, 2.817], [5.537, 5.084, 5.183], [6.987, 0.385, 6.536], [2.668, 9.139, 5.008], [8.741, 1.468, 2.559], [8.111, 8.644, 2.783], [6.702, 3.626, 2.956], [2.328, 4.945, 9.775]], "La": [[1.924, 1.961, 3.283], [1.246, 7.503, 7.637]], "O": [[7.231, 1.016, 10.23], [8.868, 2.648, 1.22], [0.702, 4.283, 9.88], [5.521, 5.182, 7.03], [1.672, 0.349, 5.519], [6.349, 8.778, 2.811], [0.684, 2.344, 7.232], [6.267, 7.766, 7.076], [3.419, 4.128, 8.633], [1.804, 9.602, 3.253], [7.113, 9.873, 8.046], [10.244, 5.953, 4.137], [3.538, 2.892, 1.943], [8.791, 3.229, 8.799], [7.603, 4.912, 10.252], [3.417, 5.298, 0.808], [1.65, 3.616, 5.094], [0.815, 4.029, 2.234], [2.844, 6.56, 9.124], [10.083, 1.078, 3.615], [0.98, 7.176, 1.754], [4.207, 1.21, 4.301], [6.212, 1.979, 6.196], [9.82, 9.212, 0.127], [0.964, 1.597, 0.766], [9.277, 8.828, 4.051], [3.719, 7.783, 1.724], [9.253, 3.668, 5.34], [6.219, 2.996, 1.333], [0.314, 5.177, 7.339], [7.083, 8.768, 10.223], [1.1, 8.23, 5.229], [6.038, 3.309, 8.969], [4.518, 8.855, 9.49], [6.19, 9.768, 5.267], [8.143, 10.232, 2.035], [7.963, 4.873, 2.693], [7.008, 4.196, 4.896], [9.377, 7.892, 6.782], [3.669, 1.816, 7.166], [8.015, 5.66, 7.885], [5.218, 0.459, 1.922], [2.149, 9.584, 0.477], [5.389, 6.414, 9.167], [5.295, 6.783, 4.64], [10.027, 6.634, 9.484], [8.087, 6.611, 5.087], [9.675, 0.578, 8.849], [7.479, 2.114, 3.646], [5.272, 4.601, 3.245], [4.205, 3.872, 5.326], [3.601, 8.729, 6.465], [8.524, 1.311, 6.396], [2.904, 6.008, 6.49], [8.534, 7.278, 1.712], [2.722, 5.501, 3.473], [4.163, 8.838, 4.016], [5.758, 6.549, 1.525], [1.965, 0.128, 8.535], [4.15, 1.448, 9.882]]}}, "structure_relaxed_by_dft": {"cubic_cell_side_angstrom": 10.313, "positions_angstrom": {"Al": [[0.421, 3.822, 6.251], [6.049, 8.445, 8.744], [5.262, 10.203, 3.694], [7.849, 6.998, 6.789], [4.554, 2.198, 5.658], [0.357, 9.892, 4.334], [4.033, 5.725, 7.863], [9.769, 7.442, 5.062], [4.424, 2.68, 8.59], [9.523, 5.03, 8.772], [6.617, 10.048, 1.087], [5.041, 7.494, 2.943], [9.399, 1.916, 7.816], [2.798, 4.9, 5.165], [4.321, 6.837, 0.273], [3.821, 4.581, 2.329], [0.709, 0.192, 10.036], [2.164, 8.546, 1.884], [7.468, 2.904, 10.235], [8.261, 10.011, 9.476], [1.986, 1.149, 7.081], [7.762, 2.634, 5.367], [6.537, 5.032, 8.629], [3.365, 10.123, 9.627], [7.39, 5.909, 1.361], [8.606, 5.076, 4.363], [5.141, 8.26, 5.716], [9.904, 7.532, 0.614], [0.196, 3.166, 0.817], [4.799, 1.99, 1.155], [1.048, 5.664, 2.814], [5.541, 5.078, 5.184], [6.983, 0.382, 6.523], [2.666, 9.145, 5.007], [8.73, 1.467, 2.546], [8.101, 8.632, 2.79], [6.699, 3.627, 2.953], [2.324, 4.938, 9.766]], "La": [[1.918, 1.966, 3.273], [1.258, 7.51, 7.632]], "O": [[7.221, 1.014, 10.23], [8.862, 2.648, 1.211], [0.701, 4.273, 9.856], [5.526, 5.17, 7.026], [1.654, 0.349, 5.526], [6.338, 8.767, 2.811], [0.688, 2.347, 7.23], [6.257, 7.758, 7.074], [3.424, 4.126, 8.631], [1.799, 9.601, 3.253], [7.102, 9.872, 8.038], [10.243, 5.947, 4.14], [3.543, 2.888, 1.94], [8.782, 3.234, 8.782], [7.59, 4.906, 10.244], [3.409, 5.293, 0.808], [1.658, 3.609, 5.08], [0.809, 4.04, 2.221], [2.847, 6.554, 9.12], [10.073, 1.086, 3.603], [0.971, 7.176, 1.764], [4.181, 1.189, 4.305], [6.209, 1.971, 6.175], [9.813, 9.204, 0.12], [0.965, 1.599, 0.769], [9.274, 8.823, 4.05], [3.709, 7.772, 1.727], [9.256, 3.665, 5.333], [6.217, 3.001, 1.331], [0.32, 5.182, 7.319], [7.081, 8.757, 10.212], [1.11, 8.217, 5.225], [6.036, 3.301, 8.965], [4.512, 8.841, 9.496], [6.181, 9.752, 5.262], [8.137, 10.219, 2.037], [7.964, 4.872, 2.689], [7.013, 4.194, 4.893], [9.371, 7.894, 6.78], [3.662, 1.819, 7.161], [8.013, 5.661, 7.877], [5.214, 0.456, 1.926], [2.143, 9.575, 0.477], [5.381, 6.399, 9.161], [5.292, 6.774, 4.644], [10.02, 6.622, 9.487], [8.083, 6.612, 5.083], [9.665, 0.59, 8.848], [7.474, 2.115, 3.634], [5.269, 4.592, 3.25], [4.205, 3.869, 5.327], [3.596, 8.743, 6.472], [8.521, 1.306, 6.384], [2.914, 6.008, 6.488], [8.521, 7.273, 1.714], [2.723, 5.494, 3.471], [4.153, 8.821, 4.021], [5.751, 6.536, 1.527], [1.958, 0.122, 8.53], [4.145, 1.441, 9.874]]}}, "run_times": ["melt and quench on the learned potential PET-MAD-S 1.6 (with VASP's single points, to correct its pressure), 6 runs (100 atoms): 5,268 to 6,726 s each on 4 vCPUs (AMD EPYC).", "r²SCAN+rVV10 relaxation in VASP, 6 runs (100 atoms): 219 to 468 s each on 16 vCPUs (AMD EPYC, Intel Xeon).", "r²SCAN response to a field in VASP, 4 runs (100 atoms): 762 to 1,388 s each on 16 vCPUs (AMD EPYC, Intel Xeon).", "r²SCAN+rVV10 force constants in VASP, 4 runs (100 atoms): 402 to 619 s each on 16 vCPUs (AMD EPYC, Intel Xeon).", "r²SCAN+rVV10 elastic constants in VASP, 6 runs (100 atoms): 401 to 1,334 s each on 16 vCPUs (AMD EPYC, Intel Xeon).", "HSE06 levels in VASP, 4 runs (100 atoms): 90 to 177 s each on 16 vCPUs (AMD EPYC, Intel Xeon).", "r²SCAN optical spectrum in VASP, 4 runs (100 atoms): 295 to 545 s each on 16 vCPUs (AMD EPYC, Intel Xeon)."]}